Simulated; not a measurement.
{"formula": "PbFeIn2O6", "space_group": "R3", "property": "electric field gradients and quadrupole couplings", "method": {"name": "r²SCAN+U (U = 2.5 eV on Fe)", "program": "dft", "known_error": "In our tests on 74 crystals, none a known magnet or with a U, 83 quadrupole couplings lay typically 10% from the measured ones, but small ones can be far off, and in four salts with nearly degenerate d orbitals Fe's Mössbauer splittings were mostly 1.6 to 3 times too large."}, "notes": ["The gradients are for atoms at rest. Vzz is the tensor's principal value of largest size. A coupling is the size of eQVzz/h, for the isotope's tabulated quadrupole moment Q (Stone, IAEA, INDC(NDS)-0833, 2021). A site's number counts its element's sites in the structure's order.", "Spin–orbit coupling is left out, which can move the gradients at and beside Pb and In. In our tests it moved some heavy elements' by next to nothing, and Bi's in Bi₂Se₃ by over half.", "We haven't compared a gradient at Pb with measurement, so the known error doesn't cover it.", "The gradients are those of the magnetic state, whose order, uneven filling of the orbitals or slight distortion can give a site a gradient or an asymmetry that the structure's symmetry forbids. Where it makes a site's atoms differ, the largest is given. An NQR line leaves out the hyperfine field of that order, which would split it.", "The remaining notes are on the crystal's structure and ground state.", "r²SCAN+U can choose the wrong magnetic order, or give one to a crystal that really has none."], "caution": "Some of these results are doubtful; see the notes after them.", "structure": {"cell": {"a": 5.507, "c": 14.641}, "sites": [["Pb", "3a", 0, 0, 0], ["Fe", "3a", 0, 0, 0.4856], ["In", "3a", 0, 0, 0.2726], ["In", "3a", 0, 0, 0.7827], ["O", "9b", 0.0232, 0.2893, 0.3862], ["O", "9b", 0.0242, 0.6833, 0.5446]], "relaxed_in": "r²SCAN+U (U = 2.5 eV on Fe)", "starting_structure": "a calculated one from the Alexandria database"}, "values": {"sites": {"Pb": {"Vzz_1e21_V_per_m2": 19.8, "asymmetry": 0.0}, "Fe": {"Vzz_1e21_V_per_m2": 2.04, "asymmetry": 0.0}, "In1": {"Vzz_1e21_V_per_m2": 2.5, "asymmetry": 0.0, "Vzz_axis": "along c", "isotope": "115In", "quadrupole_coupling_size_MHz": 46.7, "highest_NQR_line_MHz": 7.79}, "In2": {"Vzz_1e21_V_per_m2": 4.67, "asymmetry": 0.0, "Vzz_axis": "along c", "isotope": "115In", "quadrupole_coupling_size_MHz": 87.2, "highest_NQR_line_MHz": 14.5}, "O1": {"Vzz_1e21_V_per_m2": -4.84, "asymmetry": 0.77, "isotope": "17O", "quadrupole_coupling_size_MHz": 2.99, "highest_NQR_line_MHz": 0.822}, "O2": {"Vzz_1e21_V_per_m2": -4.11, "asymmetry": 0.51, "isotope": "17O", "quadrupole_coupling_size_MHz": 2.54, "highest_NQR_line_MHz": 0.729}}}, "ground_state": {"method": "r²SCAN+U", "program": "dft", "energy_above_hull_meV_per_atom": 104, "magnetic_order": "ferromagnetic"}, "notes_on_the_results": {"notes": ["By Löwdin's projections, In1's p orbital along the axis of Vzz holds 0.40 electrons, and the two across it 0.40 each on average; In2's p orbital along the axis of Vzz holds 0.39 electrons, and the two across it 0.42 each on average. These counts move charge from anions to cations, so they compare only between sites with like neighbours, and to about 0.03 electron. In our tests an imbalance of under 0.2 electron followed the gradient poorly.", "At Pb, Fe, O1 and O2, a coarser mesh of k-points may change the gradient by up to a quarter, or by 0.04 × 10²¹ V/m² where it is small.", "The remaining notes are on the crystal's structure and ground state.", "The electrons with a U may settle in several states, and this is the lowest that a search found in this cell.", "The crystal comes out as a metal with its U, which suits insulators: a U favours moments, and an order of charges or orbitals that would open a gap can be missed."]}, "run_times": {"this_property": ["r²SCAN+U single point with electric field gradients, 2 runs (10 atoms, spin-polarised): 1.7 min (15×15×15 k-mesh) and 1.9 min (12×12×12 k-mesh) on 16 vCPUs.", "r²SCAN+U single point (10 atoms, 9×9×9 k-mesh, spin-polarised): 63 s on 16 vCPUs (Intel Xeon).", "Together these used 74 vCPU-minutes."]}}